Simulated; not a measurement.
{"formula": "PbPdPaSe3", "space_group": "P2_1/m", "property": "magnetic ground state among collinear orders", "method": {"name": "r²SCAN+rVV10", "program": "dft", "known_error": "On compounds of Ce, Yb and the actinides in our tests, it told rightly whether a magnet has a net moment or is an antiferromagnet in 29 of 41, and gave moments to 30 of 43 that have no magnetic order. Its competing phases and elements may have used any of our builds. Put on one zero, their energies agreed within 0.13 meV per atom in nine of ten, but about one magnetic run in fifty ended in another state."}, "notes": ["The moments are spins alone, and a site's is that within a sphere whose radius is about 0.4 of its atom's shortest bond.", "The values with spin–orbit coupling rest on a further run, with no atom moved and the spins started along c. All the others leave it out.", "Few compounds of Pa have been made, so a missing competing phase is likelier than usual.", "A partly filled 5f shell has several states in r²SCAN, and a calculation can end in one that is up to 0.1 eV per atom above the lowest, with another gap and another ranking of the magnetic orders.", "The moments on protactinium are the spins alone, without the orbital moment, which opposes the spin and is usually as large or larger. The real moments on protactinium, and their order, may be quite different, or they may vanish.", "The fillings of the 5f orbitals in these states weren't compared, so some of the difference between them may not be a coupling of the spins.", "r²SCAN puts the filled 5f levels of protactinium too high and the empty ones too low, so the real gap may be much wider than r²SCAN's.", "The ground state's band edges weren't searched for again with spin–orbit coupling, so its gap with that may be too wide. The ground state's two gaps alone don't show whether spin–orbit coupling has inverted the bands.", "With spin–orbit coupling a gap in r²SCAN+rVV10 is usually too narrow, unless the bands are inverted, so it needn't be nearer the real one than the gap without."], "caution": "Some of these results are doubtful; see the notes after them.", "values": {"magnetic_order": "antiferromagnetic", "kind_of_order_is_decided_in_this_method": true, "net_moment_μB_per_formula_unit": 0.0, "site_moments_μB": {"Pa": [0.92, -0.92]}, "with_spin_orbit": {"sizes_of_spin_moments_μB": {"Pa": 0.79}}, "without_it_on_the_same_k_points": {"sizes_of_spin_moments_μB": {"Pa": 0.92}}, "list_of_orders": [{"order": "parallel spins", "energy_meV_per_magnetic_atom": 0}, {"order": "spins opposed in none of the Pa–Pa pairs at 4.05 Å, none at 4.31 Å, none at 6.77 Å and all at 7.66 Å", "energy_meV_per_magnetic_atom": 1.4}, {"order": "spins opposed in none of the Pa–Pa pairs at 4.05 Å, none at 4.31 Å, all at 6.77 Å and none at 7.66 Å", "energy_meV_per_magnetic_atom": 4.2}, {"order": "spins opposed in none of the Pa–Pa pairs at 4.05 Å, none at 4.31 Å, all at 6.77 Å and all at 7.66 Å", "energy_meV_per_magnetic_atom": 4.7}, {"order": "the ground state's order (spins opposed in all of the Pa–Pa pairs at 4.05 Å, half at 4.31 Å, half at 6.77 Å and half at 7.66 Å)", "energy_meV_per_magnetic_atom": 5.1}]}, "structure": {"cell": {"a": 7.755, "b": 4.155, "c": 9.95, "beta": 102.4}, "sites": [["Pb", "2e", 0.1982, 0.25, 0.3346], ["Pd", "2e", 0.0538, 0.25, 0.6066], ["Pa", "2e", 0.6863, 0.25, 0.1596], ["Se", "2e", 0.071, 0.25, 0.8639], ["Se", "2e", 0.5775, 0.25, 0.859], ["Se", "2e", 0.7255, 0.25, 0.4461]], "relaxed_in": "r²SCAN+rVV10", "starting_structure": "a calculated one from the Alexandria database"}, "ground_state": {"method": "r²SCAN+rVV10", "program": "dft", "energy_above_hull_meV_per_atom": 74}, "notes_on_the_results": {"notes": ["By their coarse meshes of k-points, the list's energies can be several meV off.", "Spins are opposed in all of the Pa–Pa pairs at 4.15 Å and in half at 4.34 Å. The spins form alternating (012) layers, 3.2 Å apart.", "This is the lowest state found from 16 collinear starts. The list's distances and energies, per Pa, are from rougher runs with fewer k-points, on the structure relaxed from parallel spins. With the two compared states relaxed and with the full k-points, this state lies 24 meV per Pa below parallel spins. The list leaves out further states, from +7.2 up. In the list, the states at 0, +1.4, +4.2 and +4.7 are metals.", "This order ends lower than in the list, after a relaxation that strains the crystal by up to 2.6% and shifts atoms by up to 0.09 Å."]}}